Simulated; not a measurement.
{"formula": "CsYPuBr6", "space_group": "P-31c", "property": "Bader charges", "method": {"name": "r²SCAN+U (U = 1 eV on Pu), with Bader's analysis of the density", "program": "our DFT code", "known_error": "In our tests on over 100 crystals, our DFT code's and VASP's mean charges of an element differed by 0.01 e in the median, and by about 0.3 e at most, in perchlorates, where our DFT code's match a calculation with all the electrons."}, "notes": ["A Bader charge is not an oxidation state: in a salt it's usually smaller, and in an alloy it also counts how the atoms share the space.", "Our own script averages the atoms' charges, and gives any maximum of the density on a bond between two like atoms of a non-metal or metalloid to those atoms.", "The values leave out spin–orbit coupling.", "The remaining notes are on the crystal's structure and ground state.", "With spin–orbit coupling a gap in r²SCAN+U is usually too narrow, so it needn't be nearer the real one than the gap without.", "r²SCAN+U can choose the wrong magnetic order, or give one to a crystal that really has none."], "caution": "The crystal's structure or ground state is in some doubt; see the notes after the results.", "structure": {"cell": {"a": 7.6, "c": 15.836}, "sites": [["Cs", "2b", 0, 0, 0], ["Y", "2c", "1/3", "2/3", 0.25], ["Pu", "2d", "2/3", "1/3", 0.25], ["Br", "12i", 0.021, 0.3809, 0.1461]], "relaxed_in": "r²SCAN+U (U = 1 eV on Pu)", "starting_structure": "a calculated one from the Alexandria database"}, "values": {"mean_charges_e": {"Cs": 0.89, "Y": 2.08, "Pu": 1.54, "Br": -0.75}, "mean_basin_volumes_Å3": {"Cs": 41.1, "Y": 15.0, "Pu": 25.4, "Br": 43.5}}, "ground_state": {"method": "r²SCAN+U", "program": "our DFT code", "energy_above_hull_meV_per_atom": 6, "magnetic_order": "ferromagnetic", "kind_of_order_is_decided_in_this_method": false}, "notes_on_the_results": {"notes": ["The basins leave out 14% of the cell, where the density is under 0.001 electrons per bohr³.", "The remaining notes are on the crystal's structure and ground state.", "The ground state's moments on plutonium are the spins alone, without the orbital moments that spin–orbit coupling brings. The real moments on plutonium, and their order, may be quite different, or they may vanish.", "The magnetic order is undecided, since the lowest states are too close to rank with confidence. The spins lie 7.6 Å or more apart and hardly couple, so they would be paramagnetic at all but the lowest temperatures."]}, "run_times": {"this_property": ["Our DFT code, r²SCAN+U single point with Bader charges (18 atoms, 75 k-points, spin-polarised): 70 s on 16 vCPUs (Intel Xeon)."]}}